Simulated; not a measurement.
{"formula": "Ba2Fe2As4O11", "space_group": "I4/mcm", "property": "electric field gradients and quadrupole couplings", "method": {"name": "r²SCAN+U (U = 2.5 eV on Fe)", "program": "dft", "known_error": "In our tests on 74 crystals, none a known magnet or with a U, 83 quadrupole couplings lay typically 10% from the measured ones, but small ones can be far off, and in four salts with nearly degenerate d orbitals Fe's Mössbauer splittings were mostly 1.6 to 3 times too large."}, "notes": ["The gradients are for atoms at rest. Vzz is the tensor's principal value of largest size. A coupling is the size of eQVzz/h, for the isotope's tabulated quadrupole moment Q (Stone, IAEA, INDC(NDS)-0833, 2021). A site's number counts its element's sites in the structure's order.", "The gradients are those of the magnetic state, whose order, uneven filling of the orbitals or slight distortion can give a site a gradient or an asymmetry that the structure's symmetry forbids. Where it makes a site's atoms differ, the largest is given. An NQR line leaves out the hyperfine field of that order, which would split it.", "The remaining notes are on the crystal's structure and ground state.", "In our tests on oxides, the gap in r²SCAN with a U missed measured ones by 0.5 eV on average, and was about as often too wide as too narrow.", "r²SCAN+U can choose the wrong magnetic order, or give one to a crystal that really has none."], "caution": "Some of these results are doubtful; see the notes after them.", "structure": {"cell": {"a": 8.694, "c": 16.225}, "sites": [["Ba", "8h", 0.1726, 0.6726, 0], ["Fe", "8f", 0, 0, 0.1396], ["As", "16l", 0.1363, 0.6363, 0.3353], ["O", "4a", 0, 0, 0.25], ["O", "8g", 0, 0.5, 0.1168], ["O", "32m", 0.0763, 0.2089, 0.103]], "relaxed_in": "r²SCAN+U (U = 2.5 eV on Fe)", "starting_structure": "a calculated one from the Open Quantum Materials Database"}, "values": {"sites": {"Ba": {"Vzz_1e21_V_per_m2": -4.16, "asymmetry": 0.91, "isotope": "137Ba", "quadrupole_coupling_size_MHz": 23.7, "highest_NQR_line_MHz": 13.4}, "Fe": {"Vzz_1e21_V_per_m2": -1.54, "asymmetry": 0.0}, "As": {"Vzz_1e21_V_per_m2": -26.8, "asymmetry": 0.42, "Vzz_axis": "along c", "isotope": "75As", "quadrupole_coupling_size_MHz": 202, "highest_NQR_line_MHz": 104}, "O1": {"Vzz_1e21_V_per_m2": 4.33, "asymmetry": 0.0, "isotope": "17O", "quadrupole_coupling_size_MHz": 2.68, "highest_NQR_line_MHz": 0.804}, "O2": {"Vzz_1e21_V_per_m2": 10.2, "asymmetry": 0.72, "isotope": "17O", "quadrupole_coupling_size_MHz": 6.31, "highest_NQR_line_MHz": 1.75}, "O3": {"Vzz_1e21_V_per_m2": 9.96, "asymmetry": 0.33, "isotope": "17O", "quadrupole_coupling_size_MHz": 6.17, "highest_NQR_line_MHz": 1.81}}}, "ground_state": {"method": "r²SCAN+U", "program": "dft", "energy_above_hull_meV_per_atom": 0, "magnetic_order": "antiferromagnetic"}, "notes_on_the_results": {"notes": ["By Löwdin's projections, As's p orbital along the axis of Vzz holds 1.02 electrons, and the two across it 0.60 each on average. These counts move charge from anions to cations, so they compare only between sites with like neighbours, and to about 0.03 electron. In our tests such counts followed large changes of a gradient, but not always those of about 10%.", "Where the asymmetry is near 1, Vzz's sign and axis say little."]}, "run_times": {"this_property": ["r²SCAN+U single point with electric field gradients (76 atoms, 36 k-points, spin-polarised): 83 s on 16 vCPUs (AMD EPYC).", "r²SCAN+U single point (76 atoms, 36 k-points, spin-polarised): 2.8 min on 16 vCPUs (AMD EPYC).", "Together these used 67 vCPU-minutes."]}}